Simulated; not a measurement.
{"defect": "La in place of Al", "place": "0.9 Å into the amorphous In₃GaZn₂O₈ from interface 1, amorphous In₃GaZn₂O₈ under amorphous Al₂O₃", "stack": "amorphous Al₂O₃ on amorphous In₃GaZn₂O₈", "series": ["an impurity on one Al site of amorphous Al₂O₃ (at atom Al179) in a stack of amorphous Al₂O₃ on amorphous In₃GaZn₂O₈, by its element"], "model": "The clean cell has 270 atoms and is 11.0 × 11.0 Å in the plane. It repeats 15 Å of amorphous In₃GaZn₂O₈ and 12 Å of amorphous Al₂O₃, with no vacuum. The periodic stack has 15 Å of amorphous In₃GaZn₂O₈ and 12 Å of amorphous Al₂O₃, with two abrupt interfaces and no hydrogen. Both glasses were melted and quenched together, with walls to keep their cations from mixing, on the learned potential NEP89, and then annealed on the learned potential PET-MAD, while a restraint kept the layers from polarising along the normal. This one was chosen from 8 that r²SCAN relaxed, by their energies, gaps, built-in fields and odd coordinations. It was quenched as InGaZnO₄, and In then replaced half of the Ga, evenly in depth and on the sites with more neighbours. r²SCAN aged it by keeping whichever of 882 local disturbances lowered it, and relaxed its atoms and its period at a fixed area. The glass rearranged on that replacement, with atoms moving by up to 2.1 Å, so a site may have other neighbours than in the InGaZnO₄ stack. It is one model of many possible local structures.", "method": "Plane-wave PAW DFT in our DFT code, with waves that fade out about a cutoff of 510 eV and end at 561, the one k-point (¼, ¼, ¼) and 0.01 eV of Gaussian smearing. The meta-GGA r²SCAN and the screened hybrid HSE06 each relaxed all the atoms, at a fixed lattice. The learned potential PET-MAD, which knows no charge, relaxed 42 starts near this site and proposed 17 forms. Rough neutral single points, and then the relaxed states' orbitals, suggested which charges could be stable with the Fermi level between about -0.1 and 3.9 eV on HSE06's scale below. No charge past ±4 was tried, nor past ±2 in a cell that differs from the clean one only by an O atom or an added H. r²SCAN relaxed the likeliest forms, and some that were built by rule, with the charge +4, +3, +2, +1, 0 or −1. In each charge that it held, it also relaxed any new form among the lowest two that another learned potential found from those forms and 32 or more distortions. That search had two rounds, whose starts and forms are counted together, repeats included. The second had more and other distortions, and handed up to twice as many forms to r²SCAN. HSE06 relaxed the lowest of them and further starts, with the charge +2, +1, 0 or −1. Each charge's lowest state was then solved again, in every functional, with a free spin and a search for lower electronic states. A charge counts only if it stays at the defect. Its periodic images are removed by this study's own solution of Komsa and Pasquarello's model, with a Gaussian charge and a fitted dipole between layers of calculated permittivity, lined up at the far atoms. As a check, HSE06 relaxed each state again in a cell of twice the area, without that search. A layer's band edges are calculated apart, in the same functional on a k-mesh, and lined up by the potential at its inner atoms. They are the bulk material's, and lack a thin layer's confinement, though a monolayer's are those of the lone sheet. A crystal's have r²SCAN's shift from spin–orbit coupling, which nothing else has, and a glass's lie in the tails of its bands. No energy has vibrations or temperature.", "known_errors": "Against 10 measured levels of dangling bonds at Si and SiC under SiO₂, HSE06 was 0.58 eV off on average (28% of the gap). That failed our check, as it did no better between like cases than predicting no change. On Si its +1/0 levels were on average 0.31 eV too low (28%), and its 0/−1 levels 0.13 eV too high (12%). On SiC those of a C adatom over a second-layer C, which may not be the measured centre, were 2.01 eV too high (62%). Against 46 measured levels of main-group defects in bulk crystals, placed in the middle of such stacks' channels, HSE06 gave a value for 43, and was 0.13 eV off on average (7% of the gap). That missed our marks, but beat predicting no change between like cases. Against 24 measured levels of transition metals placed likewise, HSE06 was 0.18 eV off on average (13% of the gap). That passed our check. Against 9 measured levels in insulators, which are less surely assigned, HSE06 gave a value for 7, and was 0.54 eV off on average (8% of the insulator's calculated gap), mostly too low. That missed our marks, but beat predicting no change between like cases. Against 36 measured valence offsets at insulators, HSE06 was 0.73 eV off on average (36% of their size), mostly too low. That missed our marks, but beat predicting no change between like cases. HSE06's isotropic hyperfine couplings were a median of 22% from 9 measured ones. That missed our marks, but beat predicting no change between like cases. A 4×4 k-mesh moved r²SCAN's formation energies of seven defects by up to 0.03 eV (about 1%) in a stack on Si that is 12 Å wide, and a Si vacancy's by 0.18 eV (about 5%) in one of 11 Å. The search for forms had one round unless the method says two, and it can miss a lower one, above all in a glass. After one round, a harder search put some charge over 0.1 eV lower in r²SCAN in 18 of 70 random defects, by 0.55 eV on average (19% of those formation energies) and up to 1.3. After two, a third round did so in 8 of 50 others, by 0.47 eV on average (23% of those formation energies) and up to 1.0. A state with fewer than two unpaired electrons had our DFT code's light search for lower electronic states, and its standard one lowered none of 180 such states. In 139 defects, VASP's r²SCAN levels on the same structures differed by 0.02 eV on average (0.8% of the first layer's HSE06 gap).", "notes": ["In HSE06 these atoms have left their sites in the clean stack, by up to 1.8 Å: in charge +2, +1 and 0, O112. The energies and levels of such a charge include that rearrangement.", "In charge +1 the atoms ended in different forms in HSE06 and r²SCAN, so part of their difference is one of structure.", "In HSE06's charge +2 the stack's own anions have bonded to each other (O112–O266), which takes two holes. A level that makes such a bond may be the stack's own, and the search reaches it beside only some defects.", "A cell of twice the area moves HSE06's energy of charge +1 by +0.26 eV, so the values aren't converged to better than that.", "In a cell of twice the area, charge +1 relaxed to other bonds, which is part of its change there.", "A level within about 1 eV of an edge of amorphous In₃GaZn₂O₈ may be that of a carrier which the glass traps by itself, beside the defect.", "In HSE06 the valence band of amorphous Al₂O₃ reaches into the gap of amorphous In₃GaZn₂O₈, to 0.17 eV, so a level or a Fermi level under that lies in that band.", "In the cell of twice the area, the stack rearranged far from the defect in charge +2 and 0, so that gives no check."], "conventions": "Edges, levels and orbitals count from each functional's own valence edge of amorphous In₃GaZn₂O₈, where that layer comes nearest to the defect. A formation energy has the Fermi level there, and exchanges atoms with double hcp La and fcc Al. A solid element has its r²SCAN structure, a dense k-mesh, and no spin unless it's Cr, Mn, Fe, Co or Ni. A hybrid's energy for a metal is a doubtful zero, as the program often warned there of an unstable state, and its search lowered Co and Ni by 0.1 to 0.3 eV an atom. Atoms keep their numbers in the clean stack. The near atoms' places count from the defect's centre, with z across the layers. Each is at its periodic image nearest that, so a bond may cross the cell's edge. An IAO charge is an atom's charge in our DFT code's intrinsic atomic orbitals. A distortion includes any shift of whole layers against each other, which so small a cell can exaggerate.", "the_site_in_the_clean_stack_in_HSE06": {"atoms": [{"atom": "Al179", "bonds_angstrom": ["O 1.762", "O 1.816", "O 1.844", "O 1.869", "O 2.092"], "iao_charge": 1.27}]}, "band_edges_eV": {"HSE06": {"amorphous In₃GaZn₂O₈": {"valence": 0.0, "conduction": 2.26}, "amorphous Al₂O₃": {"valence": 0.17, "conduction": 5.61}}, "HISS": {"amorphous In₃GaZn₂O₈": {"valence": 0.0, "conduction": 3.19}, "amorphous Al₂O₃": {"valence": 0.08, "conduction": 6.59}}, "TASK": {"amorphous In₃GaZn₂O₈": {"valence": 0.0, "conduction": 2.07}, "amorphous Al₂O₃": {"valence": 0.05, "conduction": 6.17}}, "r²SCAN": {"amorphous In₃GaZn₂O₈": {"valence": 0.0, "conduction": 1.18}, "amorphous Al₂O₃": {"valence": 0.16, "conduction": 4.53}}}, "lowest held charges as the Fermi level rises through the gap of amorphous In₃GaZn₂O₈": {"HSE06": ["+2", "0"], "HISS": ["+2", "+1", "0"], "TASK": ["0"]}, "charge_transition_levels": [{"charges": "+2/+1", "eV": {"HSE06": 1.33, "HISS": 1.73, "TASK": 0.11}, "against amorphous In₃GaZn₂O₈": {"in the gap": ["HSE06", "HISS", "TASK"]}, "in_HSE06": {"both_charges_can_be_the_lowest": false, "note": "The two charges differ in their bonds, so the distortion and any relaxation energy include that rebonding, which may have a barrier.", "from the edges of amorphous In₃GaZn₂O₈, eV": {"over_valence": 1.33, "under_conduction": 0.93}, "from the edges of amorphous Al₂O₃, eV": {"over_valence": 1.16, "under_conduction": 4.27}}}, {"charges": "+2/0", "eV": {"HSE06": 1.24, "HISS": 1.78, "TASK": -0.09}, "against amorphous In₃GaZn₂O₈": {"in the gap": ["HSE06", "HISS"], "under the valence edge": ["TASK"]}, "in_HSE06": {"both_charges_can_be_the_lowest": true, "note": "The two charges differ in their bonds, so the distortion and any relaxation energy include that rebonding, which may have a barrier.", "from the edges of amorphous In₃GaZn₂O₈, eV": {"over_valence": 1.24, "under_conduction": 1.02}, "from the edges of amorphous Al₂O₃, eV": {"over_valence": 1.07, "under_conduction": 4.37}}}, {"charges": "+1/0", "eV": {"HSE06": 1.15, "HISS": 1.83, "TASK": -0.29, "r²SCAN": 0.07}, "against amorphous In₃GaZn₂O₈": {"in the gap": ["HSE06", "HISS", "r²SCAN"], "under the valence edge": ["TASK"]}, "in_HSE06": {"both_charges_can_be_the_lowest": false, "note": "The two charges differ in their bonds, so the distortion and any relaxation energy include that rebonding, which may have a barrier.", "from the edges of amorphous In₃GaZn₂O₈, eV": {"over_valence": 1.15, "under_conduction": 1.12}, "from the edges of amorphous Al₂O₃, eV": {"over_valence": 0.98, "under_conduction": 4.46}, "at the fixed atoms of charge +1": {"vertical_level_eV": 2.59, "relaxation_energy_eV": 1.45}}}], "U = E(q+1) + E(q−1) − 2E(q), in eV, by q": {"+1": {"HSE06": -0.19, "HISS": 0.11, "TASK": -0.4}}, "charge_states": [{"charge": "+2", "formation_energy_eV": {"HSE06": -2.49, "HISS": -3.63}, "in_HSE06": {"net_spin_moment_mu_B": 0, "atoms": [{"atom": "La271", "bonds_angstrom": {"O216": 2.278, "O62": 2.332, "O112": 2.4, "O130": 2.42, "O106": 2.463, "O134": 2.616}, "iao_charge": 1.26}, {"atom": "In21", "bonds_angstrom": {"O110": 2.035, "O67": 2.158, "O265": 2.16, "O203": 2.166, "O237": 2.195}, "iao_charge": 1.22, "iao_charge_in_the_clean_stack": 1.2}, {"atom": "O72", "bonds_angstrom": {"Ga1": 1.877, "Ga2": 1.89, "In39": 2.139}, "bond_angles_degrees": [105.2, 109.1, 114.3], "iao_charge": -0.78, "iao_charge_in_the_clean_stack": -0.79}, {"atom": "In26", "bonds_angstrom": {"O93": 2.055, "O80": 2.084, "O69": 2.132, "O76": 2.257, "O214": 2.314, "O87": 2.35}, "iao_charge": 1.23, "iao_charge_in_the_clean_stack": 1.22}, {"atom": "O198", "bonds_angstrom": {"Zn51": 1.972, "Ga16": 2.104, "In4": 2.133, "In27": 2.262}, "bond_angles_degrees": [90.6, 91.4, 99.9, 100.6, 116.1, 145.3], "iao_charge": -0.94, "iao_charge_in_the_clean_stack": -0.96}, {"atom": "In31", "bonds_angstrom": {"O117": 2.028, "O70": 2.031, "O130": 2.039, "O218": 2.206, "O106": 2.493}, "iao_charge": 1.25, "iao_charge_in_the_clean_stack": 1.25}, {"atom": "O112", "bonds_angstrom": {"O266": 1.432, "Zn59": 2.02, "La271": 2.4}, "bond_angles_degrees": [89.4, 99.8, 154.4], "iao_charge": -0.55, "iao_charge_in_the_clean_stack": -1.02}, {"atom": "O206", "bonds_angstrom": {"Zn56": 1.926, "In30": 2.072, "In36": 2.094}, "bond_angles_degrees": [94.9, 121.3, 134.5], "iao_charge": -0.97, "iao_charge_in_the_clean_stack": -0.95}], "new_bonds_angstrom": {"In6–O132": 2.36, "Ga16–O198": 2.1, "In26–O214": 2.31, "In31–O106": 2.49, "In31–O218": 2.21, "In39–O72": 2.14, "In39–O242": 2.23, "Zn43–O104": 2.11, "Zn59–O138": 1.97, "O62–La271": 2.33, "O106–La271": 2.46, "O112–O266": 1.43, "O112–La271": 2.4, "O130–La271": 2.42, "O134–Al171": 2.01, "O134–La271": 2.62, "O216–La271": 2.28}, "broken_bonds_angstrom": {"In21–O72": 3.0, "In26–O198": 3.42, "In31–O112": 4.56, "In31–O206": 3.4, "In39–O102": 2.89, "In40–O130": 3.18, "Zn41–O132": 2.64, "Zn43–O85": 3.27, "Zn59–O266": 2.46}, "largest_move_of_a_host_atom_angstrom": {"within 5 Å": 1.77, "beyond": 0.88}, "included_correction_for_periodic_images_eV": 0.23, "near_atoms_angstrom": {"La271": [-0.11, 0.26, 0.0], "O106": [0.13, -2.17, 0.34], "O130": [2.07, -0.39, -0.82], "O216": [-2.2, -0.59, 0.35], "O62": [-0.42, 1.7, 1.8], "O134": [1.76, 0.25, 1.83], "O112": [-0.9, 1.48, -1.91], "Ga11": [-1.74, -2.38, 0.41], "Al149": [3.02, -0.07, 0.63], "In31": [1.7, -2.25, -1.59], "Al182": [1.18, 1.84, 2.58], "O84": [1.08, 3.44, -0.05], "Zn59": [0.1, 3.22, -1.64], "Al192": [-1.96, 1.65, 2.83], "In25": [1.46, -3.24, 1.65], "O266": [-1.89, 2.19, -2.67], "O105": [3.69, 1.48, 0.21], "O70": [0.39, -2.66, -3.08], "O117": [2.64, -3.34, -0.16], "O206": [1.57, -0.2, -4.3], "Zn56": [0.8, 1.55, -4.57], "In36": [-0.15, -1.24, -4.89], "O218": [3.16, -2.78, -3.16], "Ga2": [2.31, 4.13, -3.29], "In30": [3.46, -1.01, -4.57], "In39": [1.82, -3.86, -4.29], "O237": [1.41, 2.36, -6.22], "O72": [2.48, 5.18, -4.85], "O110": [-0.7, 4.64, -6.14], "In21": [0.96, 4.24, -7.26], "Ga1": [4.23, 5.29, -5.53], "O265": [2.98, 3.89, -7.92], "O67": [0.67, 2.92, -8.94], "O203": [1.06, -4.91, -8.38], "In4": [3.77, 0.18, -9.42], "O87": [3.73, 2.21, -10.24], "Ga16": [5.39, -2.49, -10.3], "O76": [1.63, 3.35, -11.44], "O198": [4.5, -0.8, -11.17], "Zn51": [3.21, -1.94, -12.13], "O214": [2.47, 3.54, 12.06], "O93": [1.37, 0.99, -12.73], "In26": [3.13, 2.03, -12.51], "O69": [4.13, 0.61, 12.45], "O80": [4.53, 3.58, -12.58], "In27": [-5.23, -0.57, -13.03]}}}, {"charge": "+1", "formation_energy_eV": {"HSE06": -1.16, "HISS": -1.91, "r²SCAN": -0.12}, "in_HSE06": {"net_spin_moment_mu_B": 1, "atoms": [{"atom": "La271", "bonds_angstrom": {"O216": 2.295, "O62": 2.337, "O112": 2.384, "O106": 2.412, "O130": 2.417, "O134": 2.566}, "iao_charge": 1.22}, {"atom": "O112", "bonds_angstrom": {"Zn59": 2.006, "La271": 2.384}, "bond_angles_degrees": [99.3], "iao_charge": -0.6, "iao_charge_in_the_clean_stack": -1.02}, {"atom": "In21", "bonds_angstrom": {"O110": 2.049, "O265": 2.173, "O203": 2.179, "O67": 2.18, "O237": 2.185}, "iao_charge": 1.21, "iao_charge_in_the_clean_stack": 1.2}, {"atom": "O72", "bonds_angstrom": {"Ga1": 1.868, "Ga2": 1.912, "In39": 2.127}, "bond_angles_degrees": [103.7, 108.4, 111.5], "iao_charge": -0.78, "iao_charge_in_the_clean_stack": -0.79}, {"atom": "In26", "bonds_angstrom": {"O93": 2.057, "O80": 2.088, "O69": 2.143, "O76": 2.258, "O87": 2.319, "O214": 2.328}, "iao_charge": 1.23, "iao_charge_in_the_clean_stack": 1.22}, {"atom": "O198", "bonds_angstrom": {"Zn51": 1.967, "Ga16": 2.092, "In4": 2.145, "In27": 2.273}, "bond_angles_degrees": [90.7, 90.9, 99.6, 100.2, 116.1, 146.1], "iao_charge": -0.94, "iao_charge_in_the_clean_stack": -0.96}, {"atom": "In31", "bonds_angstrom": {"O70": 2.026, "O130": 2.029, "O117": 2.032, "O218": 2.175}, "bond_angles_degrees": [82.0, 95.3, 95.3, 111.7, 127.0, 135.6], "iao_charge": 1.25, "iao_charge_in_the_clean_stack": 1.25}, {"atom": "O206", "bonds_angstrom": {"Zn56": 1.949, "In30": 2.048, "In36": 2.081}, "bond_angles_degrees": [95.5, 121.9, 139.4], "iao_charge": -0.97, "iao_charge_in_the_clean_stack": -0.95}], "new_bonds_angstrom": {"Ga16–O198": 2.09, "In26–O214": 2.33, "In31–O218": 2.18, "In39–O72": 2.13, "In39–O242": 2.26, "Zn43–O104": 2.07, "Zn59–O138": 2.02, "O62–La271": 2.34, "O106–La271": 2.41, "O112–La271": 2.38, "O130–La271": 2.42, "O134–Al171": 1.99, "O134–La271": 2.57, "Al156–O210": 2.15, "O216–La271": 2.29}, "broken_bonds_angstrom": {"In21–O72": 2.9, "In26–O198": 3.39, "In31–O112": 3.73, "In31–O206": 3.49, "In39–O102": 2.8, "In40–O130": 3.21, "Zn43–O85": 3.13}, "largest_move_of_a_host_atom_angstrom": {"within 5 Å": 1.26, "beyond": 0.84}, "hirshfeld_spins": {"O112": 0.86}, "hyperfine_couplings_MHz": [{"atom": "O112", "isotope": "O-17", "isotropic": -44.8, "principal_values": [-311.8, 87.3, 90.1]}, {"atom": "O266", "isotope": "O-17", "isotropic": -28.1, "principal_values": [-52.9, -15.7, -15.6]}, {"atom": "La271", "isotope": "La-139", "isotropic": -23.0, "principal_values": [-29.7, -29.0, -10.3]}, {"atom": "Zn59", "isotope": "Zn-67", "isotropic": -18.7, "principal_values": [-20.6, -18.2, -17.4]}], "localised_orbitals": [{"eV": 2.29, "spin": "down", "filling": 0.0, "share_on_the_near_atoms": 0.85, "largest_shares": {"O112": 0.75}}], "included_correction_for_periodic_images_eV": 0.1, "near_atoms_angstrom": {"La271": [-0.06, 0.17, 0.09], "O106": [0.12, -2.22, 0.38], "O130": [2.11, -0.45, -0.79], "O216": [-2.2, -0.61, 0.34], "O112": [0.04, 1.03, -2.13], "O62": [-0.4, 1.69, 1.83], "O134": [1.81, 0.24, 1.85], "Ga11": [-1.76, -2.41, 0.41], "Al149": [3.07, -0.08, 0.63], "In31": [1.7, -2.26, -1.6], "Al182": [1.21, 1.83, 2.6], "Zn59": [-0.03, 2.99, -1.72], "O84": [1.05, 3.42, -0.16], "Al192": [-1.95, 1.65, 2.82], "In25": [1.48, -3.28, 1.65], "O105": [3.71, 1.47, 0.17], "O70": [0.36, -2.67, -3.06], "O117": [2.64, -3.33, -0.15], "O206": [1.57, -0.2, -4.41], "Zn56": [0.72, 1.55, -4.43], "In36": [-0.15, -1.26, -4.91], "O218": [3.12, -2.77, -3.17], "Ga2": [2.31, 4.12, -3.32], "In30": [3.44, -1.03, -4.58], "In39": [1.78, -3.9, -4.27], "O237": [1.35, 2.34, -6.18], "O72": [2.42, 5.18, -4.91], "O110": [-0.79, 4.63, -6.11], "In21": [0.9, 4.23, -7.19], "Ga1": [4.17, 5.31, -5.53], "O265": [2.92, 3.89, -7.92], "O67": [0.62, 2.94, -8.92], "O203": [1.01, -4.93, -8.34], "In4": [3.75, 0.2, -9.4], "O87": [3.7, 2.23, -10.24], "Ga16": [5.39, -2.44, -10.3], "O76": [1.61, 3.35, -11.43], "O198": [4.5, -0.76, -11.16], "Zn51": [3.22, -1.91, -12.13], "O93": [1.36, 1.0, -12.69], "O214": [2.47, 3.54, 12.07], "In26": [3.12, 2.04, -12.48], "O69": [4.12, 0.62, 12.46], "O80": [4.53, 3.58, -12.58], "In27": [-5.23, -0.55, -13.03]}}, "change of HSE06's formation energy in a cell of twice the area, eV": 0.26}, {"charge": "0", "formation_energy_eV": {"HSE06": -0.01, "HISS": -0.07, "r²SCAN": -0.05}, "in_HSE06": {"net_spin_moment_mu_B": 0, "atoms": [{"atom": "La271", "bonds_angstrom": {"O106": 2.308, "O112": 2.359, "O216": 2.381, "O62": 2.425, "O130": 2.445, "O134": 2.594}, "iao_charge": 1.22}, {"atom": "In31", "bonds_angstrom": {"O130": 1.991, "O206": 2.115, "O218": 2.215, "O70": 2.258, "O78": 2.275, "O112": 2.32}, "iao_charge": 1.21, "iao_charge_in_the_clean_stack": 1.25}, {"atom": "O117", "bonds_angstrom": {"Ga8": 1.838, "Ga7": 1.951, "In25": 2.178}, "bond_angles_degrees": [101.7, 106.9, 125.9], "iao_charge": -0.79, "iao_charge_in_the_clean_stack": -0.82}, {"atom": "In40", "bonds_angstrom": {"O105": 2.105, "O90": 2.105, "O103": 2.132, "O246": 2.151, "O78": 2.166}, "iao_charge": 1.26, "iao_charge_in_the_clean_stack": 1.28}, {"atom": "O130", "bonds_angstrom": {"Al149": 1.724, "In31": 1.991, "La271": 2.445}, "bond_angles_degrees": [98.2, 98.4, 139.3], "iao_charge": -0.84, "iao_charge_in_the_clean_stack": -0.88}, {"atom": "Zn43", "bonds_angstrom": {"O193": 1.876, "O245": 1.968, "O70": 2.022, "O104": 2.188}, "bond_angles_degrees": [83.6, 90.0, 98.2, 113.7, 117.6, 148.0], "iao_charge": 1.51, "iao_charge_in_the_clean_stack": 1.53}, {"atom": "O85", "bonds_angstrom": {"Ga18": 1.836, "In6": 2.053, "In13": 2.107}, "bond_angles_degrees": [97.1, 113.6, 126.1], "iao_charge": -0.82, "iao_charge_in_the_clean_stack": -0.89}, {"atom": "Zn59", "bonds_angstrom": {"O84": 1.925, "O241": 1.978, "O112": 1.985, "O138": 2.144}, "bond_angles_degrees": [81.3, 91.7, 110.0, 115.2, 119.6, 140.5], "iao_charge": 1.51, "iao_charge_in_the_clean_stack": 1.52}], "new_bonds_angstrom": {"Ga7–O117": 1.95, "In30–O127": 2.38, "In31–O78": 2.28, "In31–O218": 2.21, "Zn43–O104": 2.19, "Zn56–O112": 2.22, "Zn59–O138": 2.14, "O62–La271": 2.42, "O106–La271": 2.31, "O112–La271": 2.36, "O115–Al182": 2.29, "O130–La271": 2.45, "O134–Al171": 1.94, "O134–La271": 2.59, "Al156–O210": 2.1, "O216–La271": 2.38}, "broken_bonds_angstrom": {"In31–O117": 3.81, "In40–O130": 3.57, "Zn43–O85": 3.22, "Zn59–O266": 2.46}, "largest_move_of_a_host_atom_angstrom": {"within 5 Å": 1.27, "beyond": 0.93}, "included_correction_for_periodic_images_eV": -0.01, "near_atoms_angstrom": {"La271": [0.0, 0.0, 0.0], "O106": [-0.06, -2.2, 0.7], "O112": [0.64, 0.94, -2.07], "O216": [-2.29, -0.6, 0.27], "O62": [-0.42, 1.65, 1.72], "O130": [2.22, -0.88, -0.54], "O134": [1.78, 0.24, 1.87], "Ga11": [-1.88, -2.39, 0.48], "Al149": [3.1, -0.11, 0.72], "Zn59": [0.19, 2.82, -1.64], "In31": [2.07, -0.83, -2.53], "Al182": [1.13, 1.86, 2.6], "O70": [0.31, -2.19, -2.9], "Al192": [-1.98, 1.6, 2.71], "O105": [3.57, 1.5, 0.16], "O84": [1.16, 3.74, -0.26], "In25": [1.39, -3.31, 1.64], "O193": [-2.27, -3.27, -1.08], "O138": [-1.42, 4.0, -0.84], "Zn43": [-1.56, -2.95, -2.79], "O117": [2.52, -3.78, -0.16], "O206": [1.66, -0.17, -4.49], "O241": [0.59, 3.4, -3.49], "O85": [-3.81, -0.67, -3.14], "Ga8": [4.13, -2.9, -0.02], "In40": [4.48, 1.61, -1.73], "In6": [-3.19, 1.16, -3.85], "O78": [4.18, -0.12, -3.01], "O246": [-5.2, 0.22, -0.76], "O218": [3.05, -2.54, -3.54], "O90": [3.59, 2.95, -3.09], "O245": [-1.89, -2.43, -4.66], "Ga7": [2.29, 5.29, -0.28], "Ga18": [-5.3, -0.99, -2.12], "O103": [-4.74, 2.26, -2.71], "O104": [-1.74, -4.98, -3.58], "In13": [-3.82, -1.68, -4.99]}}, "higher_forms_without_the_electronic_search": {"r²SCAN": [{"eV_higher": 0.2, "net_spin_moment_mu_B": 0, "new_bonds_angstrom": {"In14–O62": 2.48, "In31–O218": 2.12, "Zn43–O104": 2.17, "Zn56–O112": 2.04, "Zn59–O138": 2.05, "O62–La271": 2.44, "O106–La271": 2.35, "O112–La271": 2.17, "O130–La271": 2.72, "O134–Al171": 2.02, "O134–La271": 2.6, "O216–La271": 2.39}, "broken_bonds_angstrom": {"Ga18–O129": 2.66, "In31–O112": 3.22, "Zn43–O85": 2.79}}, {"eV_higher": 0.34, "net_spin_moment_mu_B": 0, "new_bonds_angstrom": {"Ga11–O264": 2.03, "In14–O62": 2.49, "Zn44–O104": 2.16, "Zn47–O204": 2.26, "Zn47–O240": 1.97, "O62–La271": 2.36, "O106–La271": 2.22, "O112–La271": 2.23, "O134–La271": 2.72, "Al164–O216": 2.07, "O215–La271": 3.11, "O216–La271": 2.36}, "broken_bonds_angstrom": {"Zn44–O264": 2.6, "Zn47–O226": 2.8, "Al184–O200": 2.63}}, {"eV_higher": 0.47, "net_spin_moment_mu_B": 0, "new_bonds_angstrom": {"In3–O216": 2.31, "Ga7–O117": 1.94, "Ga11–O264": 1.87, "In14–O62": 2.47, "In30–O127": 2.34, "In31–O78": 2.26, "In31–O218": 2.21, "Zn44–O104": 2.19, "Zn56–O112": 2.26, "Zn59–O138": 2.16, "O62–La271": 2.47, "O106–La271": 2.32, "O112–La271": 2.33, "O130–La271": 2.46, "O134–Al171": 1.94, "O134–La271": 2.66, "Al146–O213": 2.19, "Al156–O210": 2.09, "Al167–O200": 2.2, "Al192–O216": 1.93, "O216–La271": 2.51}, "broken_bonds_angstrom": {"In3–O74": 2.67, "Ga11–O216": 4.17, "Ga18–O129": 2.98, "In31–O117": 3.78, "In40–O130": 3.53, "Zn43–O85": 3.21, "Zn44–O264": 2.62, "Zn59–O266": 2.5, "O98–Al192": 2.47, "Al184–O200": 2.67}}]}}], "to_add_to_HSE06's_formation_energies_eV": {"with Al from amorphous Al₂O₃ that is in equilibrium with the element O": -7.49}, "charges_tried_and_not_held": {"HSE06": {"−1": "an electron lay in the stack's own empty states, wholly or in part"}, "r²SCAN": {"+4": "a hole lay in the stack's own filled states, wholly or in part", "+3": "a hole lay in the stack's own filled states, wholly or in part", "−1": "an electron lay in the stack's own empty states, wholly or in part"}}, "agreement_of_the_functionals": {"formation_energies_of_one_sign": "3 of 3"}, "run_times": ["r²SCAN relaxation in our DFT code (270 atoms): 64 s on 16 vCPUs (AMD EPYC).", "search of the defect's forms with the learned potential PET-MAD, 2 runs (270 atoms): 203 to 537 s each on 16 vCPUs (AMD EPYC).", "r²SCAN single point with a search for lower states in our DFT code (270 atoms): 129 s on 16 vCPUs (AMD EPYC).", "r²SCAN rough single points on the proposed forms in our DFT code, 5 runs (270 atoms): 45 to 204 s each on 16 vCPUs (AMD EPYC 9755, Intel Xeon 6975P-C).", "r²SCAN relaxation in our DFT code, 33 runs (270 atoms): 13 to 52 s each on one H100.", "relaxations with a learned potential, and not DFT, 4 runs (270 atoms): 8 to 15 s each on one shared H100.", "r²SCAN single point with a search for lower states in our DFT code, 2 runs (270 atoms): 17 to 20 s each on one H100.", "HSE06 relaxation in our DFT code, 2 runs (270 to 540 atoms): 25 to 32 s each on one H200.", "HSE06 single point with a search for lower states in our DFT code (270 atoms): 598 s on 32 vCPUs (AMD EPYC).", "HSE06 relaxation in our DFT code, 7 runs (270 to 540 atoms): 19 to 157 s each on one H100.", "HSE06 single point with a search for lower states in our DFT code, 5 runs (270 atoms): 39 to 139 s each on one H100.", "HISS single point with a search for lower states in our DFT code, 3 runs (270 atoms): 56 to 70 s each on one H100.", "HISS single point with a search for lower states in our DFT code (270 atoms): 909 s on 32 vCPUs (Intel Xeon).", "TASK single point with a search for lower states in our DFT code, 3 runs (270 atoms): 13 to 16 s each on one H100.", "TASK single point with a search for lower states in our DFT code (270 atoms): 136 s on 16 vCPUs (AMD EPYC)."]}